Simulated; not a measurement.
{"formula": "CoAs2", "space_group": "Pnnm", "property": "surface energy and work function", "of": {"face": "(1 0 0)", "termination": "As, with Co at 0.95 Å beneath it as cut"}, "method": {"name": "r²SCAN on a slab", "program": "dft", "known_error": "In our r²SCAN tests, work functions were 0.2 eV too low on average and up to 0.7 (37 faces of 16 crystals), and five elements' mean surface energies within 21% of measurement; compounds' are untested."}, "notes": ["The slab has no spin, so any moment that Co would take up at the face is left out.", "The surface stress is rough: in our test on one face of a metal, it went from 0.8 to 1.9 N/m with the mesh and the thickness.", "The cut breaks 22.0 Co–As (2.35 Å) bonds per nm², for the two new faces together.", "The slab is bare and stoichiometric. A learned potential (PET-OMat) chose its cut and starting positions, from which r²SCAN relaxed it. A reconstruction may have been missed, and no other thickness was tried.", "The remaining notes are on the crystal's structure and ground state.", "A measured crystal that otherwise matches it is reported with a distortion to a lower symmetry, which the calculated one lacks.", "A real form can lie above another if it is made at high pressure or temperature. DFT can also misrank two forms, as r²SCAN puts rutile above anatase, and hcp Co above bcc.", "r²SCAN puts the magnetic metals Cr, Fe and Co too low in energy beside many of their compounds, so one that has been made can seem unstable, most of all where that element is among its competing phases."], "structure": {"cell": {"a": 5.068, "b": 5.857, "c": 3.103}, "sites": [["Co", "2a", 0, 0, 0], ["As", "4g", 0.1874, 0.3655, 0]], "relaxed_in": "r²SCAN", "starting_structure": "a calculated one from the Materials Project", "slab": {"atoms": 18, "thickness_A": 15.2, "surface_cell": {"a": 3.1, "b": 5.86, "gamma": 90.0}}}, "values": {"surface_energy_J_per_m2": 1.79, "work_function_eV": 4.88, "tensile_surface_stress_averaged_over_directions_N_per_m": 0.6, "outer_atoms_move_out_from_slab_middle_A": {"As": 0.01}}, "ground_state": {"method": "r²SCAN", "program": "dft", "energy_above_hull_meV_per_atom": 20, "magnetic_order": "none"}, "notes_on_the_results": {"notes": ["The remaining notes are on the crystal's structure and ground state.", "The crystal lies 20 meV per atom above another structure of this formula, a measured one (COD 9009908) in space group P2_1/c."]}, "run_times": {"this_property": ["The learned potential PET-OMat, first guess at the structure, which DFT may not use (6 atoms): 7 s on 4 vCPUs (AMD EPYC).", "The learned potential PET-OMat, screening and relaxations of candidate slabs, 4 runs (at most 112 atoms): from 35 s (1 face) to 3.2 min (13 faces) on 16 vCPUs, summing to 5.2 min.", "r²SCAN relaxation in a fixed cell, 4 runs (cell with vacuum): from 90 s (18 atoms, 84 k-points, 4 steps) to 5.9 min (60 atoms, 28 k-points, 9 steps) on 16 vCPUs (Intel Xeon), summing to 11 min.", "r²SCAN single point, 8 runs: from 10 s (6 atoms, 2,310 k-points) to 92 s (60 atoms, 60 k-points, cell with vacuum) on 16 vCPUs (Intel Xeon), summing to 5.2 min.", "Together these used 5.8 vCPU-hours.", "These runs were for 4 cuts of its faces together."]}}